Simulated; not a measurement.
{"material": "amorphous Ti₀.₉Zn₀.₁O₁.₉ on GaN", "family": "amorphous insulators on GaN and silicon carbide", "design": {"channel": "GaN", "host": "Ti", "guest": "Zn", "share": 0.1, "nitrogen": 0}, "what": "one periodic stack of amorphous Ti₀.₉Zn₀.₁O₁.₉ and GaN(0001), with two interfaces", "formula": "Ga120Ti35Zn4H18N120O83", "method": "Quenched from the melt with the learned potential PET-MAD, and partly relaxed in r²SCAN with the channel's inner planes held. The barriers use this stack's line-up, HSE06 edges for the channel, and dielectric-dependent PBE0 edges for the vibrating glass. The channel is two mirrored halves, whose backs are capped with hydrogen and face each other across a gap.", "check_against_measurements": {"summary": "Barriers for holes were compared with 18 photoemission values from three groups, mostly of simple oxides on GaN. A change of insulator within one group's values was 0.63 eV off, against 1.03 eV for predicting no change, but among the metal oxides alone it was hardly better than predicting no change. Barriers for electrons failed the same check (1.6 eV off, no better than no change), and oxynitrides, the interface's own dipole and the other properties are unchecked.", "properties": {"barrier for holes": {"bar": "missed, with an error in a change of 0.63 eV, where 0.5 was allowed and predicting no change gives 1.03", "least_change_taken_as_resolved": "0.65 eV"}}, "failed": {"barrier for electrons": "an error in a change of 1.63 eV, against a bar of 0.50 and 1.60 for predicting no change"}}, "known_limit": "Against 12 measured cases on GaN and SiC, ten of this method's conduction edges were within about 0.8 eV, as often high as low. MgO's was about 3 eV too low, and that of an oxide of Al and Ti 1.5 eV too high. So a change in the barrier for electrons between insulators was no better than predicting none.", "caveats": ["By our own rule, a cell is partly crystallised if its cations' strongest Bragg peak is over half a perfect crystal's. Glassy ones have 0.15 to 0.4 of it, and some lie between.", "The hybrid's gaps of these glasses can miss those of real films by about 2 eV either way. Silica's is 9.9 eV against a measured 8.9 (Afanas'ev and Stesmans, 2000), and MgO's barriers on GaN are 2.3 eV for holes and 0.1 for electrons, against a measured 1.2 and 2.8 (Supardan and colleagues, 2019)."], "against_photoemission": "This very pair wasn't compared. In the check's TiO₂ on GaN, the insulator's conduction edge over the channel's valence edge is 0.53 eV above one group's measured value, and the barrier for holes is 0.34 eV above one group's measured value. This design may miss by another amount.", "quench_ps": 14.1, "partly_crystallised": false, "strongest_bragg_peak_of_the_cations": 0.297, "barriers_ev": {"electrons": 0.926, "holes": 0.534}, "r2scan_gap_at_one_k_point_ev": 2.272, "largest_force_left_ev_angstrom": 0.072, "structure_from_learned_potential": {"lattice_angstrom": [[9.567, 5.524, 0.0], [-9.567, 5.524, 0.0], [0.0, 0.0, 46.178]], "sites_fractional": [["Ga", 0.0015, 0.5039, 0.6072], ["Ga", 0.1618, 0.8325, 0.6075], ["Ga", 0.9946, 0.9967, 0.6083], ["Ga", 0.166, 0.3331, 0.6065], ["Ga", 0.3338, 0.669, 0.6068], ["Ga", 0.327, 0.1649, 0.608], ["Ga", 0.4978, 0.4977, 0.6076], ["Ga", 0.6662, 0.8346, 0.6062], ["Ga", 0.495, 0.9973, 0.607], ["Ga", 0.6639, 0.3331, 0.6073], ["Ga", 0.8308, 0.6665, 0.6074], ["Ga", 0.8296, 0.1668, 0.6076], ["N", 0.1674, 0.6698, 0.5931], ["N", 0.3282, 0.9996, 0.594], ["N", 0.1607, 0.1645, 0.5937], ["N", 0.3335, 0.5005, 0.5933], ["N", 0.4999, 0.8334, 0.5931], ["N", 0.4947, 0.329, 0.5937], ["N", 0.664, 0.6648, 0.5937], ["N", 0.833, 0.0029, 0.5933], ["N", 0.6619, 0.1656, 0.594], ["N", 0.8329, 0.5003, 0.5938], ["N", 0.9954, 0.8316, 0.5931], ["N", 0.9981, 0.3347, 0.5944], ["Ga", 0.1668, 0.6674, 0.5512], ["Ga", 0.3324, 1.0, 0.5516], ["Ga", 0.1657, 0.166, 0.5515], ["Ga", 0.3338, 0.5002, 0.5513], ["Ga", 0.5, 0.8332, 0.5511], ["Ga", 0.499, 0.3325, 0.5515], ["Ga", 0.6664, 0.6661, 0.5514], ["Ga", 0.834, 0.0007, 0.5514], ["Ga", 0.666, 0.1665, 0.5516], ["Ga", 0.8335, 0.5003, 0.5515], ["Ga", 0.9994, 0.8331, 0.5513], ["Ga", 0.9997, 0.3335, 0.5516], ["N", 0.0, 0.5, 0.5375], ["N", 0.1667, 0.8333, 0.5375], ["N", 0.0, 0.0, 0.5375], ["N", 0.1667, 0.3333, 0.5375], ["N", 0.3333, 0.6667, 0.5375], ["N", 0.3333, 0.1667, 0.5375], ["N", 0.5, 0.5, 0.5375], ["N", 0.6667, 0.8333, 0.5375], ["N", 0.5, 0.0, 0.5375], ["N", 0.6667, 0.3333, 0.5375], ["N", 0.8333, 0.6667, 0.5375], ["N", 0.8333, 0.1667, 0.5375], ["Ga", 0.0, 0.5, 0.4951], ["Ga", 0.1667, 0.8333, 0.4951], ["Ga", 0.0, 0.0, 0.4951], ["Ga", 0.1667, 0.3333, 0.4951], ["Ga", 0.3333, 0.6667, 0.4951], ["Ga", 0.3333, 0.1667, 0.4951], ["Ga", 0.5, 0.5, 0.4951], ["Ga", 0.6667, 0.8333, 0.4951], ["Ga", 0.5, 0.0, 0.4951], ["Ga", 0.6667, 0.3333, 0.4951], ["Ga", 0.8333, 0.6667, 0.4951], ["Ga", 0.8333, 0.1667, 0.4951], ["N", 0.1667, 0.6667, 0.4813], ["N", 0.3333, 1.0, 0.4813], ["N", 0.1667, 0.1667, 0.4813], ["N", 0.3333, 0.5, 0.4813], ["N", 0.5, 0.8333, 0.4813], ["N", 0.5, 0.3333, 0.4813], ["N", 0.6667, 0.6667, 0.4813], ["N", 0.8333, 1.0, 0.4813], ["N", 0.6667, 0.1667, 0.4813], ["N", 0.8333, 0.5, 0.4813], ["N", 0.0, 0.8333, 0.4813], ["N", 1.0, 0.3333, 0.4813], ["Ga", 0.1667, 0.6667, 0.4389], ["Ga", 0.3333, 1.0, 0.4389], ["Ga", 0.1667, 0.1667, 0.4389], ["Ga", 0.3333, 0.5, 0.4389], ["Ga", 0.5, 0.8333, 0.4389], ["Ga", 0.5, 0.3333, 0.4389], ["Ga", 0.6667, 0.6667, 0.4389], ["Ga", 0.8333, 1.0, 0.4389], ["Ga", 0.6667, 0.1667, 0.4389], ["Ga", 0.8333, 0.5, 0.4389], ["Ga", 0.0, 0.8333, 0.4389], ["Ga", 1.0, 0.3333, 0.4389], ["N", 0.0, 0.5, 0.425], ["N", 0.1667, 0.8333, 0.425], ["N", 0.0, 0.0, 0.425], ["N", 0.1667, 0.3333, 0.425], ["N", 0.3333, 0.6667, 0.425], ["N", 0.3333, 0.1667, 0.425], ["N", 0.5, 0.5, 0.425], ["N", 0.6667, 0.8333, 0.425], ["N", 0.5, 0.0, 0.425], ["N", 0.6667, 0.3333, 0.425], ["N", 0.8333, 0.6667, 0.425], ["N", 0.8333, 0.1667, 0.425], ["Ga", 0.0, 0.5, 0.3826], ["Ga", 0.1667, 0.8333, 0.3826], ["Ga", 0.0, 0.0, 0.3826], ["Ga", 0.1667, 0.3333, 0.3826], ["Ga", 0.3333, 0.6667, 0.3826], ["Ga", 0.3333, 0.1667, 0.3826], ["Ga", 0.5, 0.5, 0.3826], ["Ga", 0.6667, 0.8333, 0.3826], ["Ga", 0.5, 0.0, 0.3826], ["Ga", 0.6667, 0.3333, 0.3826], ["Ga", 0.8333, 0.6667, 0.3826], ["Ga", 0.8333, 0.1667, 0.3826], ["N", 0.1667, 0.6667, 0.3688], ["N", 0.3333, 1.0, 0.3688], ["N", 0.1667, 0.1667, 0.3688], ["N", 0.3333, 0.5, 0.3688], ["N", 0.5, 0.8333, 0.3688], ["N", 0.5, 0.3333, 0.3688], ["N", 0.6667, 0.6667, 0.3688], ["N", 0.8333, 1.0, 0.3688], ["N", 0.6667, 0.1667, 0.3688], ["N", 0.8333, 0.5, 0.3688], ["N", 0.0, 0.8333, 0.3688], ["N", 1.0, 0.3333, 0.3688], ["H", 0.3333, 1.0, 0.3467], ["H", 0.1667, 0.1667, 0.3467], ["H", 0.3333, 0.5, 0.3467], ["H", 0.5, 0.8333, 0.3467], ["H", 0.6667, 0.6667, 0.3467], ["H", 0.6667, 0.1667, 0.3467], ["H", 0.8333, 0.5, 0.3467], ["H", 0.0, 0.8333, 0.3467], ["H", 1.0, 0.3333, 0.3467], ["Ga", 0.9966, 0.5035, 0.0013], ["Ga", 0.1677, 0.8364, 0.9999], ["Ga", 0.9993, 0.0012, 0.0008], ["Ga", 0.1669, 0.3362, 0.0001], ["Ga", 0.3288, 0.6638, 0.0003], ["Ga", 0.3262, 0.1645, 0.9995], ["Ga", 0.4971, 0.4984, 0.0006], ["Ga", 0.6623, 0.8312, 0.0006], ["Ga", 0.4959, 0.003, 0.9996], ["Ga", 0.6667, 0.3394, 0.9976], ["Ga", 0.8325, 0.6683, 0.9992], ["Ga", 0.8318, 0.1667, 0.0073], ["N", 0.1661, 0.6686, 0.0147], ["N", 0.3313, 0.002, 0.0146], ["N", 0.1631, 0.1683, 0.0143], ["N", 0.3318, 0.5011, 0.0149], ["N", 0.4963, 0.835, 0.0126], ["N", 0.4965, 0.3297, 0.0129], ["N", 0.6639, 0.6653, 0.0141], ["N", 0.8304, 0.9993, 0.015], ["N", 0.6659, 0.1709, 0.0131], ["N", 0.8299, 0.5024, 0.0142], ["N", 0.0005, 0.835, 0.0138], ["N", 0.9985, 0.3354, 0.0139], ["Ga", 0.1672, 0.6676, 0.0564], ["Ga", 0.3325, 0.0001, 0.0563], ["Ga", 0.1668, 0.1669, 0.0562], ["Ga", 0.3336, 0.5005, 0.0565], ["Ga", 0.4992, 0.8334, 0.0557], ["Ga", 0.4995, 0.3325, 0.0555], ["Ga", 0.6666, 0.666, 0.0561], ["Ga", 0.8333, 0.9984, 0.0573], ["Ga", 0.6647, 0.1677, 0.0565], ["Ga", 0.8325, 0.5005, 0.0561], ["Ga", 0.0004, 0.833, 0.056], ["Ga", 0.0019, 0.3354, 0.057], ["N", 0.0, 0.5, 0.0701], ["N", 0.1667, 0.8333, 0.0701], ["N", 0.0, 0.0, 0.0701], ["N", 0.1667, 0.3333, 0.0701], ["N", 0.3333, 0.6667, 0.0701], ["N", 0.3333, 0.1667, 0.0701], ["N", 0.5, 0.5, 0.0701], ["N", 0.6667, 0.8333, 0.0701], ["N", 0.5, 0.0, 0.0701], ["N", 0.6667, 0.3333, 0.0701], ["N", 0.8333, 0.6667, 0.0701], ["N", 0.8333, 0.1667, 0.0701], ["Ga", 0.0, 0.5, 0.1125], ["Ga", 0.1667, 0.8333, 0.1125], ["Ga", 0.0, 0.0, 0.1125], ["Ga", 0.1667, 0.3333, 0.1125], ["Ga", 0.3333, 0.6667, 0.1125], ["Ga", 0.3333, 0.1667, 0.1125], ["Ga", 0.5, 0.5, 0.1125], ["Ga", 0.6667, 0.8333, 0.1125], ["Ga", 0.5, 0.0, 0.1125], ["Ga", 0.6667, 0.3333, 0.1125], ["Ga", 0.8333, 0.6667, 0.1125], ["Ga", 0.8333, 0.1667, 0.1125], ["N", 0.1667, 0.6667, 0.1263], ["N", 0.3333, 1.0, 0.1263], ["N", 0.1667, 0.1667, 0.1263], ["N", 0.3333, 0.5, 0.1263], ["N", 0.5, 0.8333, 0.1263], ["N", 0.5, 0.3333, 0.1263], ["N", 0.6667, 0.6667, 0.1263], ["N", 0.8333, 1.0, 0.1263], ["N", 0.6667, 0.1667, 0.1263], ["N", 0.8333, 0.5, 0.1263], ["N", 0.0, 0.8333, 0.1263], ["N", 1.0, 0.3333, 0.1263], ["Ga", 0.1667, 0.6667, 0.1687], ["Ga", 0.3333, 1.0, 0.1687], ["Ga", 0.1667, 0.1667, 0.1687], ["Ga", 0.3333, 0.5, 0.1687], ["Ga", 0.5, 0.8333, 0.1687], ["Ga", 0.5, 0.3333, 0.1687], ["Ga", 0.6667, 0.6667, 0.1687], ["Ga", 0.8333, 1.0, 0.1687], ["Ga", 0.6667, 0.1667, 0.1687], ["Ga", 0.8333, 0.5, 0.1687], ["Ga", 0.0, 0.8333, 0.1687], ["Ga", 1.0, 0.3333, 0.1687], ["N", 0.0, 0.5, 0.1826], ["N", 0.1667, 0.8333, 0.1826], ["N", 0.0, 0.0, 0.1826], ["N", 0.1667, 0.3333, 0.1826], ["N", 0.3333, 0.6667, 0.1826], ["N", 0.3333, 0.1667, 0.1826], ["N", 0.5, 0.5, 0.1826], ["N", 0.6667, 0.8333, 0.1826], ["N", 0.5, 0.0, 0.1826], ["N", 0.6667, 0.3333, 0.1826], ["N", 0.8333, 0.6667, 0.1826], ["N", 0.8333, 0.1667, 0.1826], ["Ga", 0.0, 0.5, 0.225], ["Ga", 0.1667, 0.8333, 0.225], ["Ga", 0.0, 0.0, 0.225], ["Ga", 0.1667, 0.3333, 0.225], ["Ga", 0.3333, 0.6667, 0.225], ["Ga", 0.3333, 0.1667, 0.225], ["Ga", 0.5, 0.5, 0.225], ["Ga", 0.6667, 0.8333, 0.225], ["Ga", 0.5, 0.0, 0.225], ["Ga", 0.6667, 0.3333, 0.225], ["Ga", 0.8333, 0.6667, 0.225], ["Ga", 0.8333, 0.1667, 0.225], ["N", 0.1667, 0.6667, 0.2388], ["N", 0.3333, 1.0, 0.2388], ["N", 0.1667, 0.1667, 0.2388], ["N", 0.3333, 0.5, 0.2388], ["N", 0.5, 0.8333, 0.2388], ["N", 0.5, 0.3333, 0.2388], ["N", 0.6667, 0.6667, 0.2388], ["N", 0.8333, 1.0, 0.2388], ["N", 0.6667, 0.1667, 0.2388], ["N", 0.8333, 0.5, 0.2388], ["N", 0.0, 0.8333, 0.2388], ["N", 1.0, 0.3333, 0.2388], ["H", 0.3333, 1.0, 0.2609], ["H", 0.1667, 0.1667, 0.2609], ["H", 0.3333, 0.5, 0.2609], ["H", 0.5, 0.8333, 0.2609], ["H", 0.6667, 0.6667, 0.2609], ["H", 0.6667, 0.1667, 0.2609], ["H", 0.8333, 0.5, 0.2609], ["H", 0.0, 0.8333, 0.2609], ["H", 1.0, 0.3333, 0.2609], ["O", 0.4597, 0.9588, 0.6454], ["O", 0.097, 0.1754, 0.8501], ["O", 0.1514, 0.9128, 0.8325], ["Ti", 0.8882, 0.4074, 0.7161], ["O", 0.7942, 0.5717, 0.8072], ["O", 0.5762, 0.6481, 0.8538], ["Zn", 0.3435, 0.3308, 0.6715], ["Ti", 0.3803, 0.0655, 0.9375], ["O", 0.3445, 0.5979, 0.7471], ["Ti", 0.7533, 0.0953, 0.6815], ["O", 0.875, 0.6446, 0.7515], ["O", 0.2937, 0.111, 0.8649], ["Ti", 0.4963, 0.9649, 0.8828], ["Ti", 0.2464, 0.8006, 0.8156], ["O", 0.174, 0.3396, 0.9608], ["O", 0.326, 0.4977, 0.6959], ["O", 0.2786, 0.1246, 0.9602], ["Ti", 0.92, 0.5586, 0.784], ["Zn", 0.4372, 0.6596, 0.7834], ["Ti", 0.6036, 0.6784, 0.8933], ["O", 0.1254, 0.8253, 0.6473], ["O", 0.2863, 0.1533, 0.6479], ["O", 0.1317, 0.1305, 0.696], ["Ti", 0.6888, 0.6428, 0.7671], ["O", 0.7633, 0.2518, 0.8446], ["Ti", 0.0197, 0.7682, 0.7263], ["O", 0.7935, 0.6322, 0.8607], ["O", 0.6858, 0.845, 0.9615], ["O", 0.0772, 0.4555, 0.6966], ["O", 0.2974, 0.6291, 0.9599], ["O", 0.9321, 0.0123, 0.7462], ["Ti", 0.1729, 0.474, 0.7314], ["O", 0.584, 0.4592, 0.7547], ["Ti", 0.1967, 0.102, 0.8323], ["O", 0.6696, 0.3635, 0.6465], ["O", 0.9789, 0.0049, 0.961], ["O", 0.0469, 0.9015, 0.8875], ["O", 0.4604, 0.7933, 0.6996], ["O", 0.8237, 0.6606, 0.6489], ["O", 0.9688, 0.8284, 0.6941], ["O", 0.3189, 0.6571, 0.6465], ["O", 0.8277, 0.8076, 0.7896], ["O", 0.3354, 0.9411, 0.9045], ["O", 0.1966, 0.8338, 0.9602], ["O", 0.9627, 0.5177, 0.8485], ["Zn", 0.1406, 0.1689, 0.9408], ["Ti", 0.9211, 0.9806, 0.8777], ["Ti", 0.1361, 0.3007, 0.8821], ["O", 0.3556, 0.1844, 0.8085], ["O", 0.0177, 0.4962, 0.7454], ["O", 0.8567, 0.8838, 0.8424], ["Ti", 0.7768, 0.4654, 0.8555], ["O", 0.3616, 0.7218, 0.8129], ["Ti", 0.6553, 0.4848, 0.6687], ["O", 0.6891, 0.3812, 0.9591], ["O", 0.6435, 0.107, 0.9012], ["O", 0.0003, 0.3524, 0.8892], ["O", 0.8114, 0.1678, 0.647], ["O", 0.4802, 0.2312, 0.919], ["O", 0.4637, 0.0185, 0.8475], ["O", 0.005, 0.5294, 0.9624], ["Ti", 0.5514, 0.3137, 0.7331], ["Ti", 0.1082, 0.5608, 0.8715], ["O", 0.2873, 0.9795, 0.6904], ["O", 0.3298, 0.9441, 0.7891], ["Ti", 0.1539, 0.663, 0.9451], ["O", 0.8415, 0.7088, 0.9604], ["O", 0.8745, 0.2237, 0.7079], ["O", 0.2292, 0.4958, 0.8621], ["O", 0.1823, 0.3526, 0.6467], ["Ti", 0.1555, 0.0073, 0.6711], ["O", 0.5885, 0.0754, 0.6948], ["Ti", 0.7797, 0.2142, 0.8059], ["O", 0.9845, 0.9648, 0.6478], ["Ti", 0.922, 0.9938, 0.7852], ["O", 0.1365, 0.9114, 0.7478], ["O", 0.518, 0.3617, 0.6967], ["O", 0.8893, 0.383, 0.7922], ["Zn", 0.406, 0.6662, 0.85], ["O", 0.2199, 0.7541, 0.8572], ["O", 0.7814, 0.8448, 0.9041], ["Ti", 0.4962, 0.6642, 0.7116], ["O", 0.8393, 0.5137, 0.692], ["O", 0.6504, 0.6695, 0.6902], ["O", 0.5917, 0.3491, 0.8434], ["O", 0.5056, 0.4788, 0.6472], ["O", 0.8283, 0.9843, 0.6932], ["Ti", 0.1995, 0.917, 0.873], ["O", 0.392, 0.166, 0.7473], ["Ti", 0.4221, 0.9332, 0.6824], ["Ti", 0.804, 0.8276, 0.6707], ["O", 0.8294, 0.0793, 0.8717], ["O", 0.4939, 0.0468, 0.9614], ["O", 0.106, 0.7025, 0.7018], ["O", 0.1177, 0.6361, 0.9073], ["O", 0.4699, 0.4848, 0.9615], ["O", 0.033, 0.5384, 0.6473], ["O", 0.8348, 0.0879, 0.7972], ["Ti", 0.3416, 0.4916, 0.94], ["O", 0.6061, 0.1764, 0.7965], ["O", 0.1101, 0.0655, 0.7923], ["O", 0.0935, 0.6805, 0.7955], ["O", 0.1136, 0.2961, 0.7394], ["O", 0.4483, 0.6298, 0.9133], ["Ti", 0.6436, 0.3936, 0.9225], ["O", 0.5815, 0.6281, 0.7991], ["O", 0.6329, 0.5451, 0.9102], ["O", 0.7644, 0.3905, 0.8931], ["O", 0.6945, 0.8453, 0.6454], ["O", 0.7216, 0.321, 0.7346], ["O", 0.5199, 0.8225, 0.8772], ["Ti", 0.8056, 0.2222, 0.8814], ["Ti", 0.5036, 0.1815, 0.8271], ["Ti", 0.9955, 0.136, 0.7176], ["O", 0.0391, 0.1291, 0.9044], ["Ti", 0.2646, 0.0473, 0.7724], ["O", 0.6182, 0.7238, 0.7442], ["Ti", 0.2034, 0.504, 0.6658], ["Ti", 0.741, 0.7036, 0.8297], ["O", 0.2726, 0.3607, 0.909], ["Ti", 0.8298, 0.8479, 0.9442], ["Ti", 0.0009, 0.663, 0.6684]]}, "structure_after_r2scan": {"lattice_angstrom": [[9.567, 5.524, 0.0], [-9.567, 5.524, 0.0], [0.0, 0.0, 46.178]], "sites_fractional": [["Ga", 0.0003, 0.5033, 0.607], ["Ga", 0.1632, 0.8323, 0.607], ["Ga", 0.9966, 0.9976, 0.6079], ["Ga", 0.1682, 0.3341, 0.6075], ["Ga", 0.3335, 0.6678, 0.6067], ["Ga", 0.3295, 0.1645, 0.6074], ["Ga", 0.4995, 0.4977, 0.6077], ["Ga", 0.6672, 0.8344, 0.6062], ["Ga", 0.4972, 0.9971, 0.6075], ["Ga", 0.665, 0.3329, 0.6063], ["Ga", 0.8317, 0.6668, 0.6068], ["Ga", 0.8312, 0.1673, 0.6073], ["N", 0.1677, 0.6691, 0.593], ["N", 0.3308, 0.9988, 0.5939], ["N", 0.1631, 0.1656, 0.5939], ["N", 0.3347, 0.5004, 0.5935], ["N", 0.5005, 0.833, 0.5933], ["N", 0.4958, 0.3295, 0.5934], ["N", 0.6649, 0.6651, 0.5935], ["N", 0.8342, 0.003, 0.5932], ["N", 0.6631, 0.1651, 0.5937], ["N", 0.8328, 0.5007, 0.5931], ["N", 0.997, 0.8321, 0.5928], ["N", 0.0007, 0.3354, 0.5945], ["Ga", 0.167, 0.6673, 0.5512], ["Ga", 0.333, 0.9999, 0.5516], ["Ga", 0.166, 0.1664, 0.5517], ["Ga", 0.3338, 0.5001, 0.5515], ["Ga", 0.5001, 0.8333, 0.5513], ["Ga", 0.4991, 0.3328, 0.5514], ["Ga", 0.6664, 0.6661, 0.5514], ["Ga", 0.8341, 0.0007, 0.5513], ["Ga", 0.666, 0.1663, 0.5515], ["Ga", 0.8336, 0.5005, 0.5512], ["Ga", 0.9995, 0.8332, 0.5512], ["Ga", 0.0004, 0.3338, 0.5518], ["N", 0.0, 0.5, 0.5375], ["N", 0.1667, 0.8333, 0.5375], ["N", 0.0, 0.0, 0.5375], ["N", 0.1667, 0.3333, 0.5375], ["N", 0.3333, 0.6667, 0.5375], ["N", 0.3333, 0.1667, 0.5375], ["N", 0.5, 0.5, 0.5375], ["N", 0.6667, 0.8333, 0.5375], ["N", 0.5, 0.0, 0.5375], ["N", 0.6667, 0.3333, 0.5375], ["N", 0.8333, 0.6667, 0.5375], ["N", 0.8333, 0.1667, 0.5375], ["Ga", 0.0, 0.5, 0.4951], ["Ga", 0.1667, 0.8333, 0.4951], ["Ga", 0.0, 0.0, 0.4951], ["Ga", 0.1667, 0.3333, 0.4951], ["Ga", 0.3333, 0.6667, 0.4951], ["Ga", 0.3333, 0.1667, 0.4951], ["Ga", 0.5, 0.5, 0.4951], ["Ga", 0.6667, 0.8333, 0.4951], ["Ga", 0.5, 0.0, 0.4951], ["Ga", 0.6667, 0.3333, 0.4951], ["Ga", 0.8333, 0.6667, 0.4951], ["Ga", 0.8333, 0.1667, 0.4951], ["N", 0.1667, 0.6667, 0.4813], ["N", 0.3333, 1.0, 0.4813], ["N", 0.1667, 0.1667, 0.4813], ["N", 0.3333, 0.5, 0.4813], ["N", 0.5, 0.8333, 0.4813], ["N", 0.5, 0.3333, 0.4813], ["N", 0.6667, 0.6667, 0.4813], ["N", 0.8333, 1.0, 0.4813], ["N", 0.6667, 0.1667, 0.4813], ["N", 0.8333, 0.5, 0.4813], ["N", 0.0, 0.8333, 0.4813], ["N", 1.0, 0.3333, 0.4813], ["Ga", 0.1667, 0.6667, 0.4389], ["Ga", 0.3333, 1.0, 0.4389], ["Ga", 0.1667, 0.1667, 0.4389], ["Ga", 0.3333, 0.5, 0.4389], ["Ga", 0.5, 0.8333, 0.4389], ["Ga", 0.5, 0.3333, 0.4389], ["Ga", 0.6667, 0.6667, 0.4389], ["Ga", 0.8333, 1.0, 0.4389], ["Ga", 0.6667, 0.1667, 0.4389], ["Ga", 0.8333, 0.5, 0.4389], ["Ga", 0.0, 0.8333, 0.4389], ["Ga", 1.0, 0.3333, 0.4389], ["N", 0.0, 0.5, 0.425], ["N", 0.1667, 0.8333, 0.425], ["N", 0.0, 0.0, 0.425], ["N", 0.1667, 0.3333, 0.425], ["N", 0.3333, 0.6667, 0.425], ["N", 0.3333, 0.1667, 0.425], ["N", 0.5, 0.5, 0.425], ["N", 0.6667, 0.8333, 0.425], ["N", 0.5, 0.0, 0.425], ["N", 0.6667, 0.3333, 0.425], ["N", 0.8333, 0.6667, 0.425], ["N", 0.8333, 0.1667, 0.425], ["Ga", 0.0, 0.5, 0.3826], ["Ga", 0.1667, 0.8333, 0.3826], ["Ga", 0.0, 0.0, 0.3826], ["Ga", 0.1667, 0.3333, 0.3826], ["Ga", 0.3333, 0.6667, 0.3826], ["Ga", 0.3333, 0.1667, 0.3826], ["Ga", 0.5, 0.5, 0.3826], ["Ga", 0.6667, 0.8333, 0.3826], ["Ga", 0.5, 0.0, 0.3826], ["Ga", 0.6667, 0.3333, 0.3826], ["Ga", 0.8333, 0.6667, 0.3826], ["Ga", 0.8333, 0.1667, 0.3826], ["N", 0.1667, 0.6667, 0.3688], ["N", 0.3333, 1.0, 0.3688], ["N", 0.1667, 0.1667, 0.3688], ["N", 0.3333, 0.5, 0.3688], ["N", 0.5, 0.8333, 0.3688], ["N", 0.5, 0.3333, 0.3688], ["N", 0.6667, 0.6667, 0.3688], ["N", 0.8333, 1.0, 0.3688], ["N", 0.6667, 0.1667, 0.3688], ["N", 0.8333, 0.5, 0.3688], ["N", 0.0, 0.8333, 0.3688], ["N", 1.0, 0.3333, 0.3688], ["H", 0.3333, 1.0, 0.3467], ["H", 0.1667, 0.1667, 0.3467], ["H", 0.3333, 0.5, 0.3467], ["H", 0.5, 0.8333, 0.3467], ["H", 0.6667, 0.6667, 0.3467], ["H", 0.6667, 0.1667, 0.3467], ["H", 0.8333, 0.5, 0.3467], ["H", 0.0, 0.8333, 0.3467], ["H", 1.0, 0.3333, 0.3467], ["Ga", 0.9996, 0.5031, 0.0005], ["Ga", 0.1722, 0.836, 0.9991], ["Ga", 0.0033, 0.0013, 0.001], ["Ga", 0.1706, 0.3349, 0.9994], ["Ga", 0.3333, 0.6622, 0.0005], ["Ga", 0.3314, 0.1636, 0.9995], ["Ga", 0.5007, 0.4971, 0.0013], ["Ga", 0.6658, 0.8309, 0.0005], ["Ga", 0.5001, 0.0008, 0.0004], ["Ga", 0.6697, 0.3372, 0.9986], ["Ga", 0.8353, 0.6679, 1.0], ["Ga", 0.8346, 0.1664, 0.0068], ["N", 0.1696, 0.6682, 0.0143], ["N", 0.3351, 0.0006, 0.0146], ["N", 0.1678, 0.1679, 0.0142], ["N", 0.3346, 0.4992, 0.0151], ["N", 0.4999, 0.8329, 0.0131], ["N", 0.5002, 0.3286, 0.0135], ["N", 0.6671, 0.6655, 0.0144], ["N", 0.834, 0.9993, 0.0149], ["N", 0.6686, 0.1691, 0.0138], ["N", 0.8339, 0.5019, 0.0142], ["N", 0.0051, 0.8349, 0.0138], ["N", 0.0021, 0.3352, 0.0134], ["Ga", 0.1675, 0.6678, 0.0561], ["Ga", 0.3327, 0.9999, 0.0562], ["Ga", 0.1674, 0.1671, 0.0561], ["Ga", 0.3336, 0.5001, 0.0565], ["Ga", 0.4995, 0.833, 0.0559], ["Ga", 0.4997, 0.3322, 0.0558], ["Ga", 0.6668, 0.6661, 0.0562], ["Ga", 0.8335, 0.9985, 0.0572], ["Ga", 0.6652, 0.1674, 0.0566], ["Ga", 0.8332, 0.5006, 0.0561], ["Ga", 0.0012, 0.8331, 0.0559], ["Ga", 0.0024, 0.3355, 0.0566], ["N", 0.0, 0.5, 0.0701], ["N", 0.1667, 0.8333, 0.0701], ["N", 0.0, 0.0, 0.0701], ["N", 0.1667, 0.3333, 0.0701], ["N", 0.3333, 0.6667, 0.0701], ["N", 0.3333, 0.1667, 0.0701], ["N", 0.5, 0.5, 0.0701], ["N", 0.6667, 0.8333, 0.0701], ["N", 0.5, 0.0, 0.0701], ["N", 0.6667, 0.3333, 0.0701], ["N", 0.8333, 0.6667, 0.0701], ["N", 0.8333, 0.1667, 0.0701], ["Ga", 0.0, 0.5, 0.1125], ["Ga", 0.1667, 0.8333, 0.1125], ["Ga", 0.0, 0.0, 0.1125], ["Ga", 0.1667, 0.3333, 0.1125], ["Ga", 0.3333, 0.6667, 0.1125], ["Ga", 0.3333, 0.1667, 0.1125], ["Ga", 0.5, 0.5, 0.1125], ["Ga", 0.6667, 0.8333, 0.1125], ["Ga", 0.5, 0.0, 0.1125], ["Ga", 0.6667, 0.3333, 0.1125], ["Ga", 0.8333, 0.6667, 0.1125], ["Ga", 0.8333, 0.1667, 0.1125], ["N", 0.1667, 0.6667, 0.1263], ["N", 0.3333, 1.0, 0.1263], ["N", 0.1667, 0.1667, 0.1263], ["N", 0.3333, 0.5, 0.1263], ["N", 0.5, 0.8333, 0.1263], ["N", 0.5, 0.3333, 0.1263], ["N", 0.6667, 0.6667, 0.1263], ["N", 0.8333, 1.0, 0.1263], ["N", 0.6667, 0.1667, 0.1263], ["N", 0.8333, 0.5, 0.1263], ["N", 0.0, 0.8333, 0.1263], ["N", 1.0, 0.3333, 0.1263], ["Ga", 0.1667, 0.6667, 0.1687], ["Ga", 0.3333, 1.0, 0.1687], ["Ga", 0.1667, 0.1667, 0.1687], ["Ga", 0.3333, 0.5, 0.1687], ["Ga", 0.5, 0.8333, 0.1687], ["Ga", 0.5, 0.3333, 0.1687], ["Ga", 0.6667, 0.6667, 0.1687], ["Ga", 0.8333, 1.0, 0.1687], ["Ga", 0.6667, 0.1667, 0.1687], ["Ga", 0.8333, 0.5, 0.1687], ["Ga", 0.0, 0.8333, 0.1687], ["Ga", 1.0, 0.3333, 0.1687], ["N", 0.0, 0.5, 0.1826], ["N", 0.1667, 0.8333, 0.1826], ["N", 0.0, 0.0, 0.1826], ["N", 0.1667, 0.3333, 0.1826], ["N", 0.3333, 0.6667, 0.1826], ["N", 0.3333, 0.1667, 0.1826], ["N", 0.5, 0.5, 0.1826], ["N", 0.6667, 0.8333, 0.1826], ["N", 0.5, 0.0, 0.1826], ["N", 0.6667, 0.3333, 0.1826], ["N", 0.8333, 0.6667, 0.1826], ["N", 0.8333, 0.1667, 0.1826], ["Ga", 0.0, 0.5, 0.225], ["Ga", 0.1667, 0.8333, 0.225], ["Ga", 0.0, 0.0, 0.225], ["Ga", 0.1667, 0.3333, 0.225], ["Ga", 0.3333, 0.6667, 0.225], ["Ga", 0.3333, 0.1667, 0.225], ["Ga", 0.5, 0.5, 0.225], ["Ga", 0.6667, 0.8333, 0.225], ["Ga", 0.5, 0.0, 0.225], ["Ga", 0.6667, 0.3333, 0.225], ["Ga", 0.8333, 0.6667, 0.225], ["Ga", 0.8333, 0.1667, 0.225], ["N", 0.1667, 0.6667, 0.2388], ["N", 0.3333, 1.0, 0.2388], ["N", 0.1667, 0.1667, 0.2388], ["N", 0.3333, 0.5, 0.2388], ["N", 0.5, 0.8333, 0.2388], ["N", 0.5, 0.3333, 0.2388], ["N", 0.6667, 0.6667, 0.2388], ["N", 0.8333, 1.0, 0.2388], ["N", 0.6667, 0.1667, 0.2388], ["N", 0.8333, 0.5, 0.2388], ["N", 0.0, 0.8333, 0.2388], ["N", 1.0, 0.3333, 0.2388], ["H", 0.3333, 1.0, 0.2609], ["H", 0.1667, 0.1667, 0.2609], ["H", 0.3333, 0.5, 0.2609], ["H", 0.5, 0.8333, 0.2609], ["H", 0.6667, 0.6667, 0.2609], ["H", 0.6667, 0.1667, 0.2609], ["H", 0.8333, 0.5, 0.2609], ["H", 0.0, 0.8333, 0.2609], ["H", 1.0, 0.3333, 0.2609], ["O", 0.4744, 0.9634, 0.6463], ["O", 0.145, 0.1829, 0.8481], ["O", 0.1878, 0.9075, 0.8307], ["Ti", 0.9184, 0.4364, 0.7141], ["O", 0.815, 0.5788, 0.8027], ["O", 0.6008, 0.6268, 0.855], ["Zn", 0.3565, 0.3193, 0.6728], ["Ti", 0.3858, 0.043, 0.9384], ["O", 0.3606, 0.6004, 0.7473], ["Ti", 0.7718, 0.1173, 0.6823], ["O", 0.8955, 0.6524, 0.7501], ["O", 0.3431, 0.1115, 0.8608], ["Ti", 0.5283, 0.9483, 0.8858], ["Ti", 0.2709, 0.7882, 0.8141], ["O", 0.1848, 0.3353, 0.9603], ["O", 0.3683, 0.4995, 0.6963], ["O", 0.2948, 0.1206, 0.9603], ["Ti", 0.9415, 0.5527, 0.7816], ["Zn", 0.4776, 0.6743, 0.7812], ["Ti", 0.6264, 0.6593, 0.8941], ["O", 0.1311, 0.8296, 0.6468], ["O", 0.2985, 0.1484, 0.6474], ["O", 0.1521, 0.141, 0.6943], ["Ti", 0.715, 0.6454, 0.7683], ["O", 0.8006, 0.2418, 0.8476], ["Ti", 0.0329, 0.7828, 0.726], ["O", 0.8206, 0.6113, 0.8593], ["O", 0.6922, 0.8456, 0.9615], ["O", 0.1195, 0.4787, 0.6973], ["O", 0.3109, 0.6277, 0.9604], ["O", 0.9615, 0.0108, 0.7428], ["Ti", 0.1884, 0.4778, 0.7341], ["O", 0.6054, 0.467, 0.7532], ["Ti", 0.2274, 0.0973, 0.8295], ["O", 0.6729, 0.3616, 0.6453], ["O", 0.9889, 0.0041, 0.9612], ["O", 0.0922, 0.8994, 0.8856], ["O", 0.4727, 0.7956, 0.6996], ["O", 0.8269, 0.6658, 0.6482], ["O", 0.9838, 0.8404, 0.6927], ["O", 0.3221, 0.6574, 0.6463], ["O", 0.8545, 0.8193, 0.7887], ["O", 0.3599, 0.9241, 0.9052], ["O", 0.2086, 0.8343, 0.9595], ["O", 0.9904, 0.5033, 0.8501], ["Zn", 0.1601, 0.1651, 0.9409], ["Ti", 0.951, 0.956, 0.879], ["Ti", 0.1709, 0.2923, 0.8814], ["O", 0.3892, 0.1777, 0.8068], ["O", 0.0374, 0.5007, 0.7469], ["O", 0.8883, 0.8661, 0.8443], ["Ti", 0.8058, 0.4428, 0.8595], ["O", 0.3912, 0.7154, 0.8124], ["Ti", 0.6627, 0.4833, 0.6678], ["O", 0.6959, 0.3624, 0.96], ["O", 0.6807, 0.0878, 0.9035], ["O", 0.035, 0.34, 0.8896], ["O", 0.8166, 0.1722, 0.6464], ["O", 0.4939, 0.2044, 0.9183], ["O", 0.489, 0.9994, 0.8512], ["O", 0.0161, 0.5286, 0.9616], ["Ti", 0.5822, 0.3224, 0.7322], ["Ti", 0.1423, 0.5526, 0.8713], ["O", 0.2919, 0.9687, 0.6904], ["O", 0.3552, 0.929, 0.7871], ["Ti", 0.1698, 0.6601, 0.9452], ["O", 0.845, 0.7042, 0.9612], ["O", 0.9039, 0.2515, 0.7058], ["O", 0.2629, 0.4893, 0.8616], ["O", 0.1954, 0.3535, 0.6476], ["Ti", 0.1664, 0.0024, 0.6702], ["O", 0.6028, 0.0863, 0.6964], ["Ti", 0.8032, 0.2062, 0.8081], ["O", 0.9912, 0.9701, 0.6473], ["Ti", 0.9564, 0.0006, 0.782], ["O", 0.1693, 0.9148, 0.7469], ["O", 0.5331, 0.3577, 0.6961], ["O", 0.8938, 0.3773, 0.7934], ["Zn", 0.44, 0.6564, 0.8481], ["O", 0.245, 0.7426, 0.8563], ["O", 0.809, 0.8252, 0.9049], ["Ti", 0.5202, 0.6733, 0.7129], ["O", 0.8329, 0.512, 0.6901], ["O", 0.6707, 0.6849, 0.6919], ["O", 0.624, 0.3348, 0.8451], ["O", 0.5116, 0.4817, 0.6473], ["O", 0.8425, 0.0014, 0.6925], ["Ti", 0.2451, 0.9155, 0.8704], ["O", 0.4352, 0.1657, 0.747], ["Ti", 0.4409, 0.9397, 0.6835], ["Ti", 0.8168, 0.8416, 0.6701], ["O", 0.8687, 0.0647, 0.8717], ["O", 0.5034, 0.0281, 0.9615], ["O", 0.08, 0.6771, 0.7035], ["O", 0.1523, 0.6211, 0.9078], ["O", 0.4814, 0.4779, 0.9623], ["O", 0.0143, 0.542, 0.6461], ["O", 0.8761, 0.0971, 0.7965], ["Ti", 0.3575, 0.4874, 0.94], ["O", 0.6234, 0.1469, 0.8018], ["O", 0.1434, 0.062, 0.7906], ["O", 0.1118, 0.6663, 0.7959], ["O", 0.1293, 0.2962, 0.7397], ["O", 0.4798, 0.6277, 0.9156], ["Ti", 0.6559, 0.3672, 0.9227], ["O", 0.6101, 0.6283, 0.8007], ["O", 0.6471, 0.518, 0.9094], ["O", 0.7913, 0.3725, 0.8965], ["O", 0.6997, 0.8452, 0.6451], ["O", 0.7587, 0.344, 0.735], ["O", 0.5491, 0.8064, 0.8771], ["Ti", 0.8422, 0.2016, 0.8833], ["Ti", 0.5185, 0.1642, 0.8315], ["Ti", 0.0176, 0.1453, 0.7159], ["O", 0.0778, 0.1184, 0.903], ["Ti", 0.3028, 0.0446, 0.7714], ["O", 0.6306, 0.7289, 0.7476], ["Ti", 0.2496, 0.509, 0.6688], ["Ti", 0.7677, 0.6887, 0.83], ["O", 0.303, 0.3576, 0.9099], ["Ti", 0.838, 0.8461, 0.9456], ["Ti", 0.9944, 0.6653, 0.6671]]}, "definitions": "The barrier for holes is the channel's valence edge less the insulator's, and that for electrons is the insulator's conduction edge less the channel's. By our own rule, the glass's valence edge passes over one filled level for every 20 anions, which in oxides usually puts it 0.2 to 0.7 eV under the highest, and with nitrogen can put it further. Its conduction edge passes over up to as many empty levels that are spread over fewer than ten atoms.", "run_times": ["r²SCAN and HSE06 on the channel's crystal (4 atoms): 11 s on 16 vCPUs (Intel Xeon).", "melt, quench and vibrations of the glass with PET-MAD, 6 runs (107 atoms): 1,972 to 2,102 s each on 4 vCPUs (AMD EPYC).", "r²SCAN relaxation of the glass in the DFT code, 6 runs (107 atoms): 187 to 1,146 s each on 16 vCPUs (AMD EPYC, Intel Xeon).", "levels of the glass in the DFT code, once with HSE06 and twice with dielectric-dependent PBE0, 6 runs (107 atoms): 438 to 674 s each on 16 vCPUs (AMD EPYC, Intel Xeon).", "melt and quench of the insulator on the channel with PET-MAD, 10 runs (290 atoms): 665 to 1,755 s each on 16 vCPUs (AMD EPYC, Intel Xeon).", "r²SCAN relaxation of the stack in the DFT code, 10 runs (380 atoms): 448 to 1,219 s each on 16 vCPUs (AMD EPYC, Intel Xeon)."]}